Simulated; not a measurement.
{"formula": "CdCr2Se4", "space_group": "Fd-3m", "property": "the elastic constants, and the bulk, shear and Young's moduli", "method": {"name": "small strains, starting from the crystal as relaxed in RPBE", "program": "our DFT code", "run_in": "RPBE", "as_run": ["Our DFT code strained the relaxed crystal, in RPBE."], "in_general": "The cell is strained slightly along each independent direction, its atoms are relaxed, and the elastic constants are read from the stresses, in the ground state's own method and magnetic order. The moduli are Hill's means for a dense polycrystal at 0 K. They say how a perfect crystal gives at first, and nothing of when it yields or breaks. Our DFT code, VASP or ABINIT gives the forces and stresses, and our own scripts fit the constants to them. Outside our DFT code they also relax the atoms, and they correct VASP's stress for its cutoff."}, "notes": ["Our DFT code strained the relaxed crystal, in RPBE."], "structure": {"origin_choice": 2, "cell": {"a": 10.992}, "sites": [["Cd", "8a", 0.125, 0.125, 0.125], ["Cr", "16d", 0.5, 0.5, 0.5], ["Se", "32e", 0.2658, 0.2658, 0.2658]], "relaxed_in": "RPBE", "starting_structure": "a measured one from the Crystallography Open Database"}, "values": {"bulk_modulus_in_GPa": 59, "shear_modulus_in_GPa": 25, "Young's_modulus_in_GPa": 65}, "notes_on_the_results": {"notes": ["Elastic constants in GPa (atoms relaxed under strains of about 1%): C₁₁ = 81.2, C₁₂ = 47.6, C₄₄ = 31.8.", "A polycrystal, by Hill's mean: bulk modulus 58.8 GPa, shear modulus 24.6 GPa, Young's modulus 64.8 GPa, Poisson's ratio 0.32."]}, "run_times": {"this_calculation": ["Our DFT code, RPBE relaxation in a fixed cell for the elastic constants, 3 runs (14 atoms, 6×6×6 k-mesh, spin-polarised): from 13 s (1 step) to 3.2 min (4 steps) on 16 vCPUs (Intel Xeon), summing to 6.2 min."]}}